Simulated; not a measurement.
{"formula": "Mg8Pt2Zn", "space_group": "Immm", "property": "relaxed structure and formation energy", "method": {"name": "r²SCAN", "program": "our DFT code", "known_error": "On alloys and other crystals with few anions or none in our tests, it missed measured formation enthalpies by 0.05 eV per atom and volumes by 1.5% on average. Its competing phases and elements may have used any of our builds. Put on one zero, their energies agreed within 0.13 meV per atom in nine of ten, but about one magnetic run in fifty ended in another state."}, "notes": ["A learned potential took the relaxation's first steps, and DFT finished it. No distortion of lower symmetry was looked for, except any that an order of spins or orbitals brings, so the crystal may be unstable against one.", "The values with spin–orbit coupling rest on a further run, with no atom moved. All the others leave it out. In our tests on six compounds, our DFT code and VASP differed by 0.01 eV per atom on average in the coupling's effect on the formation energy.", "The hull is built from a list of measured and predicted phases of these elements, in the same method. Most of those were relaxed by a learned potential and then loosely by DFT, which in a few left the potential's cell as it was.", "In our tests the cohesive energies of 22 transition metals missed by 0.4 eV per atom on average, and a compound carries its elements' errors in proportion.", "The states at the Fermi level are averaged over about 0.1 eV.", "A label such as Mg1 counts that element's sites, in the structure's order.", "The formation energy is relative to hcp Mg, fcc Pt and hcp Zn.", "Our list of phases has no other structure of this formula, so none was compared."], "structure": {"cell": {"a": 4.427, "b": 7.353, "c": 12.602}, "sites": [["Mg", "4g", 0, 0.313, 0], ["Mg", "4i", 0, 0, 0.1484], ["Mg", "8l", 0, 0.216, 0.3384], ["Pt", "4j", 0.5, 0, 0.3084], ["Zn", "2b", 0, 0.5, 0.5]], "relaxed_in": "r²SCAN", "before_relaxation": {"source": "a calculated one from the Alexandria database", "space_group": "Immm", "cell": {"a": 4.46, "b": 7.263, "c": 12.928}, "sites": [["Mg", "4g", 0, 0.3084, 0], ["Mg", "4i", 0, 0, 0.1539], ["Mg", "8l", 0, 0.2183, 0.3398], ["Pt", "4j", 0.5, 0, 0.3103], ["Zn", "2b", 0, 0.5, 0.5]]}}, "values": {"formation_energy_eV_per_atom": -0.436, "energy_above_hull_meV_per_atom": 37, "cohesive_energy_eV_per_atom": 2.85, "band_gap_eV": 0.0, "states_at_fermi_level_per_eV_per_atom": 0.34, "unenhanced_sommerfeld_coefficient_mJ_per_K2_per_mol_of_atoms": 0.79, "density_g_per_cm3": 5.26, "volume_Å3_per_atom": 18.64, "magnetic_order": "none", "formation_energy_with_spin_orbit_eV_per_atom": -0.423, "band_gap_with_spin_orbit_eV": 0.0, "states_at_fermi_level_with_spin_orbit_per_eV_per_atom": 0.34, "dimensions_of_bonding": 3, "is_polar": false, "nearest_neighbours_Å": {"Mg–Mg": 2.75, "Mg–Pt": 2.75, "Mg–Zn": 2.9}, "neighbours": {"Mg1": "7 Mg (1 at 2.75, 2 at 2.97 and 4 at 3.01 Å), 2 Pt at 2.78 Å and 2 Zn at 3.19 Å", "Mg2": "8 Mg (2 at 2.87, 2 at 2.97 and 4 at 3.05 Å), 2 Zn at 2.90 Å and 2 Pt at 2.99 Å [cuboctahedron]", "Mg3": "3 Pt (2 at 2.75 and 1 at 2.79 Å), 8 Mg at 2.87 to 3.18 Å and 1 Zn at 2.92 Å", "Pt": "10 Mg at 2.75 to 2.99 Å", "Zn": "12 Mg (4 at 2.90, 4 at 2.92 and 4 at 3.19 Å) [cuboctahedron]"}, "shortest_distances_of_other_pairs_Å": {"Pt–Zn": 3.89}, "lowest_mixture_of_other_formulas": [{"formula": "Mg3Pt", "space_group": "P6_3cm", "share_of_atoms": 0.727, "formation_energy_eV_per_atom": -0.62, "structure_is_from": "the Materials Project"}, {"formula": "MgZn2", "space_group": "P6_3/mmc", "share_of_atoms": 0.136, "formation_energy_eV_per_atom": -0.165, "structure_is_from": "the Materials Project"}, {"formula": "Mg", "share_of_atoms": 0.136}], "energy_above_that_mixture_meV_per_atom": 37}, "notes_on_the_results": {"notes": ["No moments survive from a start with parallel spins."]}, "run_times": {"relaxation_and_ground_state": ["The learned potential PET-MAD, first guess at the structure, which DFT may not use (11 atoms): 23 s on 4 vCPUs (AMD EPYC).", "Our DFT code, r²SCAN single point, 3 runs (11 atoms): from 12 s (192 k-points, light settings) to 21 s (192 k-points, spin-polarised, light settings) on 4 vCPUs (AMD EPYC), summing to 48 s.", "Our DFT code, r²SCAN single point (11 atoms, 480 k-points): 9 s on 16 vCPUs (AMD EPYC).", "Our DFT code, r²SCAN relaxation, 2 runs (11 atoms): 8 s (192 k-points, 4 steps) and 14 s (480 k-points, 5 steps) on 16 vCPUs (AMD EPYC).", "Our DFT code, r²SCAN single point with band energies (11 atoms, 240 k-points, bands at 193 k-points): 11 s on 16 vCPUs (AMD EPYC).", "Our DFT code, r²SCAN single point with density of states (11 atoms, 135 k-points, 1,080-point k-mesh for the density of states): 10 s on 16 vCPUs (AMD EPYC).", "Our DFT code, r²SCAN+SOC single point with density of states (11 atoms, 135 k-points, 1,080-point k-mesh for the density of states): 31 s on 16 vCPUs (AMD EPYC).", "Together these used 27 vCPU-minutes."]}}